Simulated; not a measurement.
{"formula": "VPd12Bi3", "space_group": "P4/mmm", "property": "magnetic ground state among collinear orders", "method": {"name": "r²SCAN", "program": "dft", "known_error": "On metals of V to Ni other than oxides and halides in our tests, it told rightly whether a magnet has a net moment or is an antiferromagnet in 82 of 96, made strong magnets' net moments 14% too large on average, and gave moments to 13 of 22 that have no magnetic order. Its competing phases and elements may have used any of our builds. Put on one zero, their energies agreed within 0.13 meV per atom in nine of ten, but about one magnetic run in fifty ended in another state."}, "notes": ["The moments are spins alone, and a site's is that within a sphere whose radius is about 0.4 of its atom's shortest bond.", "A label such as Pd2 counts that element's sites, in the structure's order.", "The values with spin–orbit coupling rest on a further run, with no atom moved and the spins started along c. All the others leave it out.", "The polarisation is averaged over about 0.1 eV.", "Moments that are too large can reverse the polarisation's sign, as they do in iron.", "In our tests r²SCAN made most magnetic metals' net moments too large, a few by over half. A weak moment can be several times too large, and even a large one may not be real."], "caution": "Some of these results are doubtful; see the notes after them.", "structure": {"cell": {"a": 4.05, "c": 16.193}, "sites": [["V", "1a", 0, 0, 0], ["Pd", "1c", 0.5, 0.5, 0], ["Pd", "1d", 0.5, 0.5, 0.5], ["Pd", "2h", 0.5, 0.5, 0.2461], ["Pd", "4i", 0, 0.5, 0.1139], ["Pd", "4i", 0, 0.5, 0.372], ["Bi", "1b", 0, 0, 0.5], ["Bi", "2g", 0, 0, 0.2403]], "relaxed_in": "r²SCAN", "starting_structure": "a calculated one from the Alexandria database"}, "values": {"magnetic_order": "ferromagnetic", "kind_of_order_is_decided_in_this_method": false, "net_moment_μB_per_formula_unit": 2.48, "magnetisation_T": 0.11, "site_moments_μB": {"V": 1.96, "Pd2": 0.03, "Pd3": 0.05, "Pd5": 0.03}, "spin_polarisation_at_fermi_level_percent": 23, "with_spin_orbit": {"sizes_of_spin_moments_μB": {"V": 1.87}, "net_spin_moment_μB_per_formula_unit": 2.16}, "without_it_on_the_same_k_points": {"sizes_of_spin_moments_μB": {"V": 1.93}, "net_spin_moment_μB_per_formula_unit": 2.31}, "list_of_orders": [{"order": "parallel spins", "energy_meV_per_magnetic_atom": 0}, {"order": "spins opposed in 1/4 of the V–V pairs at 4.05 Å and none at 16.19 Å", "energy_meV_per_magnetic_atom": 6.2}, {"order": "spins opposed in none of the V–V pairs at 4.05 Å and all at 16.19 Å", "energy_meV_per_magnetic_atom": 8.8}, {"order": "spins opposed in half of the V–V pairs at 4.05 Å and none at 16.19 Å", "energy_meV_per_magnetic_atom": 17.5}, {"order": "spins opposed in all of the V–V pairs at 4.05 Å and none at 16.19 Å", "energy_meV_per_magnetic_atom": 17.8}]}, "ground_state": {"method": "r²SCAN", "program": "dft", "energy_above_hull_meV_per_atom": 21}, "notes_on_the_results": {"notes": ["By their coarse meshes of k-points, the list's energies can be several meV off.", "The magnetic order is undecided, since the lowest states are too close to rank with confidence. One of them has opposed spins and no net moment, and the values are for another.", "This is the lowest state found from eight collinear starts. The list's distances and energies, per V, are from rougher runs with fewer k-points, on the structure relaxed from parallel spins. With the full k-points, and relaxed only where that promised a gain, the best other state (spins opposed in none of the pairs at 4.05 Å and all at 16.19 Å) lies 1.3 meV per V higher. The list leaves out further states, from +20 up.", "Spin–orbit coupling takes the ground state's density of states at the Fermi level from 0.52 to 0.65 per eV per atom."]}}